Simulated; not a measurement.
{"formula": "Fe2CrGa", "space_group": "Fm-3m", "property": "relaxed structure and formation energy", "method": {"name": "r²SCAN", "program": "dft", "known_error": "On magnetic metals in our tests, it missed measured formation enthalpies by 0.08 eV per atom and volumes by 2% on average. Its competing phases and elements may have used any of our builds. Put on one zero, their energies agreed within 0.13 meV per atom in nine of ten, but about one magnetic run in fifty ended in another state."}, "notes": ["A learned potential took the relaxation's first steps, and DFT finished it. No distortion of lower symmetry was looked for, except any that an order of spins or orbitals brings, so the crystal may be unstable against one.", "The hull is built from a list of measured and predicted phases of these elements, in the same method. Most of those were relaxed by a learned potential and then loosely by DFT, which in a few left the potential's cell as it was.", "In our tests the cohesive energies of 22 transition metals missed by 0.4 eV per atom on average, and a compound carries its elements' errors in proportion.", "The states at the Fermi level are averaged over about 0.1 eV.", "Our list of phases has no other structure of this formula, so none was compared.", "r²SCAN puts the magnetic metals Cr, Fe and Co too low in energy beside many of their compounds, so one that has been made can seem unstable, most of all where that element is among its competing phases. In our tests, the formation energies of CoSb, Co₂P, Zr₂Co, HfCo₂, FeGe, FeSi and Cr₃Si lay about 0.1 to 0.2 eV per atom above measured ones, but those of Pt's alloys with Cr or Fe (CrPt₃, FePt, FePt₃ and Fe₃Pt) lay about as far below.", "r²SCAN can give a metal moments that are too large, or that the real one lacks, and can choose the wrong order."], "caution": "Some of these results are doubtful; see the notes after them.", "structure": {"cell": {"a": 5.802}, "sites": [["Fe", "8c", 0.25, 0.25, 0.25], ["Cr", "4a", 0, 0, 0], ["Ga", "4b", 0.5, 0.5, 0.5]], "relaxed_in": "r²SCAN", "before_relaxation": {"source": "a calculated one from the Alexandria database", "space_group": "Fm-3m", "cell": {"a": 5.684}, "sites": [["Fe", "8c", 0.25, 0.25, 0.25], ["Cr", "4a", 0, 0, 0], ["Ga", "4b", 0.5, 0.5, 0.5]]}}, "values": {"formation_energy_eV_per_atom": 0.081, "energy_above_hull_meV_per_atom": 189, "cohesive_energy_eV_per_atom": 3.83, "band_gap_eV": 0.0, "states_at_fermi_level_per_eV_per_atom": 0.53, "unenhanced_sommerfeld_coefficient_mJ_per_K2_per_mol_of_atoms": 1.24, "density_g_per_cm3": 7.94, "volume_Å3_per_atom": 12.21, "magnetic_order": "antiferromagnetic", "kind_of_order_is_decided_in_this_method": true, "net_moment_μB_per_formula_unit": 0.0, "dimensions_of_bonding": 3, "is_polar": false, "nearest_neighbours_Å": {"Fe–Cr": 2.51, "Fe–Ga": 2.51}, "neighbours": {"Fe": "4 Cr at 2.51 Å, 4 Ga at 2.51 Å and 6 Fe at 2.90 Å", "Cr": "8 Fe at 2.51 Å and 6 Ga at 2.90 Å", "Ga": "8 Fe at 2.51 Å and 6 Cr at 2.90 Å"}, "lowest_mixture_of_other_formulas": [{"formula": "Fe3Ga", "space_group": "Pm-3m", "share_of_atoms": 0.667, "formation_energy_eV_per_atom": -0.126, "structure_is_from": "the Materials Project"}, {"formula": "Cr4Ga", "space_group": "I4/m", "share_of_atoms": 0.278, "formation_energy_eV_per_atom": -0.062, "structure_is_from": "Alexandria"}, {"formula": "CrGa", "space_group": "P4/mmm", "share_of_atoms": 0.056, "formation_energy_eV_per_atom": -0.126, "structure_is_by_analogy": true}], "energy_above_that_mixture_meV_per_atom": 189}, "measured": ["Measured: saturation moment per atom 0.65 μB (L2_1).", "Measured: volume 12.35 Å³/atom (diffraction)."], "notes_on_the_results": {"notes": ["The formation energy is relative to ferromagnetic bcc Fe, antiferromagnetic bcc Cr and α-Ga.", "The relaxed crystal is itself among the listed phases, one from the Materials Project, and the Materials Project or the COD lists a sample in its space group.", "In its magnetic order, a distortion strains the crystal by up to 2.3% and shifts atoms by up to 0.07 Å, which is averaged out in the structure that is given."]}, "run_times": {"relaxation_and_ground_state": ["The learned potential PET-OMat, first guess at the structure, which DFT may not use (4 atoms): 8 s on 4 vCPUs (Intel Xeon).", "r²SCAN single point, 10 runs: from 5 s (4 atoms, 9×9×9 k-mesh, light settings) to 36 s (8 atoms, 864 k-points, spin-polarised) on 4 vCPUs (Intel Xeon), summing to 2.3 min.", "r²SCAN relaxation (4 atoms, 1,024 k-points, spin-polarised, 7 steps): 19 s on 4 vCPUs (Intel Xeon).", "r²SCAN relaxation, 3 runs (spin-polarised): from 6 s (4 atoms, 16×16×16 k-mesh, 4 steps) to 15 s (8 atoms, 392 k-points, 7 steps) on 16 vCPUs, summing to 28 s.", "r²SCAN single point, 2 runs (8 atoms, 432 k-points, spin-polarised, light settings): 24 to 26 s each on 4 vCPUs (Intel Xeon).", "r²SCAN single point with band energies (8 atoms, 864 k-points, bands at 205 k-points, spin-polarised): 18 s on 16 vCPUs (Intel Xeon).", "Together these used 27 vCPU-minutes."]}}